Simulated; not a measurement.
{"material": "amorphous Si₈₄B₁₀Ba₆ oxynitride with 68% N", "nominal_atomic_percent": {"B": 4.15, "Ba": 2.49, "N": 39.79, "O": 18.72, "Si": 34.85}, "how_its_cells_were_made": "The learned potential PET-MAD-S 1.6 cooled 6 melts of about 100 atoms (starting temperature 4000 to 4300 K) at 110 to 120 K/ps, with its pressure corrected to DFT's, to 45% of their starting temperature, and then to 300 K in a few ps. VASP, in r²SCAN+rVV10 without spin, then relaxed each glass's atoms and volume at 0 K. Springs kept the hot anions from pairing. So fast a quench leaves more disorder than a real glass has, and the composition may really crystallise or unmix.", "caution": "Some of these results are doubtful; see the notes after them.", "cell": "Number 5 of 6. One cell's values scatter about the glass's.", "atoms_in_the_cell": {"B": 4, "Ba": 3, "N": 40, "O": 19, "Si": 35}, "structure": {"method": "A learned potential's quench, last relaxed in r²SCAN+rVV10 by our DFT code.", "cubic_cell_side_angstrom": 10.736, "positions_angstrom": {"B": [[1.19, 4.3, 3.77], [3.62, 8.6, 3.78], [2.39, 2.29, 3.29], [2.16, 1.46, 7.66]], "Ba": [[4.34, 4.61, 5.03], [0.95, 9.98, 1.62], [6.46, 7.98, 4.95]], "N": [[8.54, 6.72, 3.58], [7.68, 8.69, 7.65], [5.66, 3.03, 2.75], [2.81, 9.27, 7.82], [3.57, 6.04, 9.35], [9.54, 0.62, 0.03], [1.22, 5.45, 7.94], [4.51, 7.47, 0.94], [9.61, 1.89, 5.92], [7.91, 4.27, 9.43], [1.53, 5.23, 0.44], [7.62, 3.2, 7.16], [2.05, 2.9, 7.81], [1.82, 3.37, 2.67], [7.34, 5.95, 6.98], [6.16, 7.36, 9.22], [7.34, 7.26, 0.97], [8.54, 9.39, 2.35], [4.49, 7.24, 6.75], [5.3, 4.74, 8.25], [3.16, 1.05, 8.7], [10.26, 6.5, 5.77], [2.88, 1.27, 3.91], [7.25, 9.83, 10.4], [0.28, 5.32, 3.18], [3.51, 9.57, 2.62], [1.56, 4.11, 5.16], [9.44, 6.66, 8.65], [10.68, 8.89, 6.9], [3.76, 7.23, 3.75], [9.92, 2.38, 8.69], [0.17, 7.61, 1.19], [3.44, 3.43, 10.52], [9.26, 0.01, 8.01], [5.96, 5.87, 2.85], [1.11, 0.66, 7.15], [3.84, 9.44, 5.01], [5.68, 5.04, 0.25], [3.81, 4.94, 2.12], [8.61, 9.97, 5.27]], "O": [[7.95, 4.74, 1.62], [0.72, 10.05, 9.37], [1.99, 7.74, 5.78], [9.63, 3.2, 0.48], [5.92, 9.48, 1.76], [10.17, 4.24, 6.95], [5.32, 9.98, 8.44], [10.09, 0.32, 3.63], [7.33, 1.66, 9.58], [1.23, 2.02, 10.45], [3.82, 9.88, 10.59], [9.45, 8.7, 10.05], [0.03, 8.6, 4.12], [7.15, 1.2, 1.48], [1.05, 7.37, 9.55], [7.77, 1.68, 4.0], [8.91, 4.31, 4.74], [5.52, 0.51, 3.68], [9.8, 5.73, 0.23]], "Si": [[9.03, 9.51, 6.88], [8.69, 4.51, 0.19], [7.42, 8.96, 1.26], [3.36, 8.42, 6.37], [0.37, 6.01, 1.54], [0.42, 7.93, 5.57], [9.66, 5.74, 4.29], [7.87, 7.04, 8.09], [10.3, 7.32, 10.29], [5.91, 6.77, 0.16], [3.77, 10.2, 8.95], [8.99, 0.89, 4.69], [4.36, 6.53, 2.4], [6.5, 1.63, 2.94], [4.43, 9.14, 1.23], [1.16, 9.76, 7.79], [10.35, 2.08, 10.32], [9.82, 10.17, 9.56], [8.22, 2.73, 8.73], [7.58, 6.21, 2.34], [7.75, 0.69, 0.09], [5.5, 4.43, 1.94], [6.98, 4.63, 7.93], [10.35, 5.92, 7.42], [10.25, 1.28, 7.39], [1.88, 5.98, 9.5], [4.78, 6.47, 8.17], [2.53, 2.45, 9.49], [1.27, 4.1, 6.82], [8.94, 3.45, 6.08], [2.6, 4.18, 1.24], [6.6, 9.13, 8.97], [4.51, 4.63, 9.82], [9.41, 9.47, 3.72], [3.98, 0.02, 3.86]]}}, "density": {"method": "The volume that VASP's r²SCAN+rVV10 gave after the learned potential's quench.", "known_error": "It was 4% from the measured density (root mean square) in 45 oxide glasses and dense films.", "g_per_cm3": 3.09}, "thermal_conductivity": {"method": "Calculated by the harmonic theory of Allen and Feldman, in r²SCAN+rVV10 without spin, by our plane-wave PAW DFT code. That relaxed the cell's atoms again at its volume, to 0.003 eV/Å, and found its force constants by perturbation theory, at 500 eV and Γ. They were interpolated to 4×4×4 wavevectors, with the long-ranged forces of the Born charges. A mode's diffusivity sums its couplings to the others by the heat flux, and we gave that sum's delta function a Gaussian's standard deviation of 1.7 meV, which is four spacings of the lower half of the modes. The modes have Bose–Einstein statistics, and the structure is frozen at every temperature. Anharmonicity, the long free paths of sound waves, any electrons' heat and a film's interfaces are left out.", "known_error": "It usually reads low, and it failed its check on films. For about 55 bulk oxide glasses at room temperature, it gave a median 0.8 of the measured value, and 0.65 to 1.1 for eight in ten. About a quarter of those were measured as diffusivities, which we multiplied by our own heat capacities. For 19 oxide and nitride films the median was 0.8 too, but that range was 0.5 to 1.6, and it predicted the changes between one laboratory's films no better than assuming none. In–Zn and In–Ga–Zn oxides read 0.45 to 0.75, and no oxide of Hf or Zr could be checked. Other temperatures are nearly unchecked, and the cold values can be much lower still, as Si₃N₄'s was at 100 K.", "at_300_k_w_per_m_k": 0.964, "along_x_y_and_z_at_300_k_w_per_m_k": [0.896, 1.06, 0.939], "by_temperature_w_per_m_k": {"100 K": 0.359, "150 K": 0.575, "200 K": 0.741, "250 K": 0.867, "300 K": 0.964, "400 K": 1.1, "500 K": 1.18, "600 K": 1.23}}, "dielectric_response": {"method": "Perturbation theory in r²SCAN+rVV10 by our DFT code, on a shifted 2×2×2 mesh, with the ions' part from the harmonic modes at Γ. One soft mode can dominate that part in a cell.", "known_error": "These weren't themselves checked against measurements. In 356 oxide cells both constants were a median 2% above those of a method in VASP, whose static constant erred by about 25% against measured oxides. That one was 1.6 to 1.8 times too high for five of nine films with much La or Zr, and only 0.4 to 0.6 of the four highest measured constants, those of Nb₂O₅, SrTa₂O₆, LaLuO₃ and a bismuth borate.", "electronic_dielectric_constant": 3.47, "static_dielectric_constant": 8.29, "mean_born_charges_e": {"B": 1.83, "Ba": 2.68, "N": -2.28, "O": -1.96, "Si": 3.23}}, "notes_on_the_results": {"caution": ["In this cell, as last relaxed in r²SCAN+rVV10 by our DFT code, boron has only two neighbours within 2 Å at 1 of 4 sites. The learned potential's fast quench often leaves such atoms, which a real glass needn't have. In r²SCAN+rVV10, cells with them typically have a harmonic mode at 1,800 to 2,100 cm⁻¹, which cells without them lack."]}, "run_times": ["r²SCAN+rVV10 relaxation, perturbation theory with a field and Allen–Feldman sums in our DFT code (101 atoms): 407 s on 16 vCPUs (AMD EPYC)."]}